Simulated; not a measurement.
{"formula": "Co2Rh3Pd", "space_group": "Cmcm", "property": "magnetic ground state among collinear orders", "method": {"name": "r²SCAN", "program": "dft", "known_error": "On metals of V to Ni other than oxides and halides in our tests, it told rightly whether a magnet has a net moment or is an antiferromagnet in 82 of 96, made strong magnets' net moments 14% too large on average, and gave moments to 13 of 22 that have no magnetic order. Its competing phases and elements may have used any of our builds. Put on one zero, their energies agreed within 0.13 meV per atom in nine of ten, but about one magnetic run in fifty ended in another state."}, "notes": ["The moments are spins alone, and a site's is that within a sphere whose radius is about 0.4 of its atom's shortest bond.", "A label such as Co1 counts that element's sites, in the structure's order.", "Moments that are too large can reverse the polarisation's sign, as they do in iron.", "r²SCAN puts the magnetic metals Cr, Fe and Co too low in energy beside many of their compounds, so one that has been made can seem unstable, most of all where that element is among its competing phases.", "In our tests r²SCAN made most magnetic metals' net moments too large, a few by over half. A weak moment can be several times too large, and even a large one may not be real."], "caution": "Some of these results are doubtful; see the notes after them.", "values": {"magnetic_order": "ferromagnetic", "kind_of_order_is_decided_in_this_method": true, "net_moment_μB_per_formula_unit": 7.06, "magnetisation_T": 1.03, "site_moments_μB": {"Co1": 2.2, "Co2": 2.28, "Rh1": 0.82, "Rh2": 0.86, "Pd": 0.35}, "spin_polarisation_at_fermi_level_percent": -20, "list_of_orders": [{"order": "parallel spins", "energy_meV_per_magnetic_atom": 0}, {"order": "spins opposed in none of the Co1–Rh2 pairs at 2.54 Å, none of the Co2–Rh2 pairs at 2.59 Å, all of the Rh2–Rh2 pairs at 2.89 Å and none of the Co2–Rh2 pairs at 3.61 Å (0.7 μB on Rh)", "energy_meV_per_magnetic_atom": 17.3}, {"order": "spins opposed in none of the Co1–Rh2 pairs at 2.54 Å, half of the Co2–Rh2 pairs at 2.59 Å, none of the Rh2–Rh2 pairs at 2.89 Å and half of the Co2–Rh2 pairs at 3.61 Å (0.2 to 0.6 μB on Rh)", "energy_meV_per_magnetic_atom": 185}, {"order": "spins opposed in all of the Co1–Rh2 pairs at 2.54 Å, none of the Co2–Rh2 pairs at 2.59 Å, none of the Rh2–Rh2 pairs at 2.89 Å and none of the Co2–Rh2 pairs at 3.61 Å (0.3 μB on Rh)", "energy_meV_per_magnetic_atom": 269}]}, "structure": {"cell": {"a": 2.685, "b": 13.766, "c": 8.643}, "sites": [["Co", "4a", 0, 0, 0], ["Co", "4c", 0, 0.4465, 0.25], ["Rh", "4c", 0, 0.1038, 0.25], ["Rh", "8f", 0, 0.3431, 0.5003], ["Pd", "4c", 0, 0.7806, 0.25]], "relaxed_in": "r²SCAN", "starting_structure": "a calculated one from the Alexandria database"}, "ground_state": {"method": "r²SCAN", "program": "dft", "energy_above_hull_meV_per_atom": 73}, "notes_on_the_results": {"notes": ["By their coarse meshes of k-points, the list's energies can be several meV off.", "The polarisation is averaged over about 0.1 eV, and is negative since it favours the minority spin.", "This is the lowest state found from 29 collinear starts. The list's distances and energies, per Co, are from rougher runs with fewer k-points, on the structure relaxed from parallel spins. With the two compared states relaxed and with the full k-points, the best other state lies 17.7 meV per Co higher. The list leaves out further states, from +239 up.", "The ground state leaves out spin–orbit coupling, which is strong on Rh, and can change or remove the moments, and with them the order and any gap."]}}